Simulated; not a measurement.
{"formula": "Pb2Nb2O3(SeO3)4", "space_group": "C2/c", "property": "the band gap in LAK, TASK, mTASK or HLE17, semilocal stand-ins for a hybrid", "method": {"name": "a meta-GGA made for gaps, starting from the crystal as relaxed in r²SCAN", "program": "VASP 6.6.1", "settings": {"functional": "mTASK"}, "run_in": "mTASK", "in_general": "Each meta-GGA is self-consistent on the ground state's structure and magnetic order, without spin–orbit coupling. Against measured gaps, our mean signed errors for s–p semiconductors and for insulators over 4.5 eV were: TASK +0.1 and −0.5 eV, mTASK +0.4 and +0.5, LAK −0.2 and −2.4, HLE17 −0.3 and −1.7, and r²SCAN −0.6 and −2.5. All were low for oxides with empty d shells, and TASK averaged −0.7 in oxides and fluorides. VASP gives the levels, and our own scripts find the band edges. Any check in GPAW calls Libxc through a wrapper of our own for LAK and HLE17, and makes some of its PAW files afresh.", "caveats": ["With Tl, Pb or Bi, mTASK's gaps lay 1.0 eV over the measured ones on average in our six tests, partly for want of spin–orbit coupling."]}, "notes": ["With Tl, Pb or Bi, mTASK's gaps lay 1.0 eV over the measured ones on average in our six tests, partly for want of spin–orbit coupling."], "values": {"band_gap_in_mTASK_in_eV": 3.66, "excess_of_the_least_direct_gap_over_the_band_gap_in_mTASK_in_eV": 0.02}, "structure": {"cell": {"a": 26.686, "b": 7.062, "c": 7.706, "beta": 94.37}, "sites": [["Pb", "8f", 0.2033, 0.1111, 0.3125], ["Nb", "8f", 0.071, 0.492, 0.2385], ["Se", "8f", 0.0797, 0.0754, 0.5147], ["Se", "8f", 0.1888, 0.3911, 0.9384], ["O", "4e", 0, 0.4974, 0.25], ["O", "8f", 0.0747, 0.2286, 0.6891], ["O", "8f", 0.0754, 0.2236, 0.3363], ["O", "8f", 0.0753, 0.4259, 0.0149], ["O", "8f", 0.1407, 0.0221, 0.5307], ["O", "8f", 0.1485, 0.4957, 0.2866], ["O", "8f", 0.217, 0.2343, 0.813], ["O", "8f", 0.2339, 0.4373, 0.4515]], "relaxed_in": "r²SCAN", "starting_structure": "a measured one from the Crystallography Open Database"}, "notes_on_the_results": {"notes": ["Band gap in mTASK, by VASP, on the structure that r²SCAN gave: 3.66 eV, indirect, from a point near k = (0.5, 0.39, −0.11) to a point near k = (0, 0.24, 0). At their nearest, the two edges' k-points lie 0.19 Å⁻¹ apart. The least direct gap is 3.68 eV, at a point near k = (0.14, 0.38, −0.07). Here k is in the reciprocal axes of the conventional cell.", "Band gap in r²SCAN itself, by our DFT code in the ground state: 3.05 eV, indirect, from a point near k = (0.47, 0.42, −0.15) to a point near k = (0, 0.25, 0)."]}, "run_times": {"this_calculation": ["VASP, mTASK ground state and band-edge search (46 atoms, 15 k-points): 63 min on 16 vCPUs (Intel Xeon)."]}}